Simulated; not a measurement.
{"formula": "BaWO4", "space_group": "Cmcm", "property": "spin–orbit splittings at the band edges", "method": {"name": "r²SCAN with spin–orbit coupling", "program": "dft", "known_error": "In our tests on 11 semiconductors with no atom heavier than tellurium, r²SCAN's split-off energies were typically 5% under the measured ones (in Carrier and Wei, arXiv:cond-mat/0403409), while its gaps are usually too narrow, and its spin splittings have had only one test against measurement (Sakano et al., arXiv:1205.3005)."}, "notes": ["The bands, and so the gap, were made self-consistent with spin–orbit coupling, with no atom moved.", "The crystal has an inversion, which with time reversal keeps every level twofold, so no band's spins are split.", "Coordinates of k are in the reciprocal axes of the conventional cell.", "The remaining notes are on the crystal's structure and ground state.", "The gap in r²SCAN is typically 20 to 30% too narrow, by our tests."], "values": {"r²SCAN_gap_without_the_coupling_eV": 2.53, "r²SCAN_gap_with_the_coupling_eV": 2.47, "valence_top_at": "zone-boundary point k = (0.5, 0.5, 0)", "conduction_bottom_at": "Γ", "valence_spin_splitting_meV": 0, "valence_spin_splitting_coefficient_α_eV_Å": 0, "conduction_spin_splitting_meV": 0, "conduction_spin_splitting_coefficient_α_eV_Å": 0}, "structure": {"cell": {"a": 3.955, "b": 14.457, "c": 5.939}, "sites": [["Ba", "4c", 0, 0.3605, 0.25], ["W", "4c", 0, 0.0953, 0.25], ["O", "4a", 0, 0, 0], ["O", "4c", 0, 0.5821, 0.25], ["O", "8f", 0, 0.1815, 0.0312]], "relaxed_in": "r²SCAN", "starting_structure": "a calculated one from the Materials Project"}, "ground_state": {"method": "r²SCAN", "program": "dft", "energy_above_hull_meV_per_atom": 109, "magnetic_order": "none"}, "notes_on_the_results": {"notes": ["Without the coupling, the valence edge at the zone-boundary point k = (0.5, 0.5, 0) has three levels within 139 meV. With it, the second pair of levels there lies 75 meV lower than the first, and the third 142 meV lower. The closest fit to one threefold level has a split-off energy of 24 meV. That doesn't count as a value, since unrelated levels can fit so small an energy by chance.", "Without the coupling, the conduction edge isn't a threefold level that lies clear of the other bands, so it gets no split-off energy.", "The remaining notes are on the crystal's structure and ground state.", "The crystal lies 109 meV per atom above another structure of this formula, one from the Materials Project in space group I4_1/a."]}, "run_times": {"this_property": ["r²SCAN+SOC single point with band energies (12 atoms, 48 k-points, with a search for the band edges over many further k-points): 9 s on 16 vCPUs (AMD EPYC)."]}}